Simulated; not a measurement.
{"step": "CH3C* → CH3* + C*", "face": "θ-CuAl₂(101)", "about": "Part of a network of reactions for the thermal atomic layer deposition of CuAl2 on itself. The slab was cut from the crystal at rev-vdW-DF2's lattice (a = 6.044, c = 4.870 Å), and is 6.3 Å thick, with its lowest 42% of atoms held and Al and Cu outermost. In rev-vdW-DF2 its surface energy is 20% above that of the lowest face that was tried, (001), at chemical potentials midway between those of the film's equilibria with its two neighbouring solids. In rev-vdW-DF2's tests of this slab with Cl, CO and an adatom, a finer k-mesh than the energies' moved an energy of adsorption by up to 0.03 eV (2.5%), a wider cell (where the site was the same) by 0.01 eV (1.1%), and more held layers by 0.11 eV (10.4%), where the percentages are of those energies' mean size. By rev-vdW-DF2's static energies this ending would take up more Al even at the film's Al-poor limit, so a lone fragment here binds to a face that would probably be partly covered. The film is taken to be this form of the crystal, though it may grow in another, or be amorphous.", "method": "Plane-wave PAW DFT in our DFT code. rev-vdW-DF2 made the structures and vibrations, from starts that learned potentials proposed, and r²SCAN+rVV10, optB88-vdW and RPBE are single points on those structures. optB88-vdW is close kin to rev-vdW-DF2, so their agreement shows little, and RPBE has no dispersion, so it binds large fragments too weakly. A star marks what is adsorbed. Each fragment is alone in its cell on a clean face, where a film that grows is crowded and rough. Energies are electronic, with no zero-point energy unless they say so. The slab is Al48Cu24, with its lowest 30 atoms held, in a cell of 1.41 nm² by 22.5 Å, with a dipole correction. Its k-mesh is 2×2 shifted for structures and 3×3 shifted for energies, which are extrapolated from a Gaussian smearing of 0.2 eV. Each energy had a search for lower electronic states. rev-vdW-DF2's also tested for a magnet, and the other methods have spin only where it found one. Wavenumbers are with the slab held still, so by the reduced mass the stretch of a bond to one of its atoms is too low, by up to about half where that atom is much the lighter. Reactants and products are each at their lowest found, and apart, from runs that aren't among those timed here. Atoms count as bonded within 1.22 times the sum of their covalent radii plus 0.1 Å, and hollows of different stacking aren't told apart.", "search": "The learned potential PET-MAD began 18 scans and 40 guesses with the bonds half made, and refined the lowest, which it also tried at 24 other places. Another learned potential climbed from 32 copies of the lowest tops. DFT tried 3 of the lowest paths, and a lower one may exist. Moves between sites and conformers are taken to be faster than the step. One calculator jumped between all these structures, which is the likely cause of any warning on its trajectory's energy.", "known_errors": ["Against 15 barriers of small molecules on Ru, Rh, Ir and NiAl, derived from measurements (three are those of functionals that match molecular beams, one of them RPBE), the mean absolute error was 0.41 eV (46% of the mean size) in rev-vdW-DF2, 0.50 (55%) in r²SCAN+rVV10, 0.35 (39%) in optB88-vdW and 0.16 (18%) in RPBE. On average rev-vdW-DF2 put the 7 from the gas 0.56 eV (77%) too low, the 5 splittings on the surface 0.29 eV (31%) too low and the 3 recombinations 0.28 eV (22%) too high. In rev-vdW-DF2, 29 differences between them of over 0.2 eV (0.87 on average) were 58% off, and 86% had the right sign. So rev-vdW-DF2 missed our pass mark (0.2 eV and 25%, with differences under 50% off and 85% right in sign). RPBE met it. Trends between faces are barely tested. No measured case had a halogen, a precursor or a large ligand, or was on Mo or a silicide.", "A random 162 steps were searched again on PET-MAD alone, about three times as hard and from another seed. In rev-vdW-DF2 its top was over 0.1 eV lower (about 14% of a typical barrier) in 24, and that much higher in 11. Only 10 of the lower ones were converged saddles that lead to the products, and those were at most 0.5 eV lower.", "As a test of the program alone, VASP made r²SCAN+rVV10 single points on the same structures for 1099 steps of smaller fragments without spin. Its barriers differed from our DFT code's by a mean 0.004 eV (0.6% of their mean size), and by at most 0.03."], "outcome": "The top is a saddle that was converged on DFT's forces, with a negative curvature along its mode. DFT relaxations from its two sides gave the structures before and after it. Those could stop at 0.05 eV/Å, so either may be a shelf and no true minimum.", "top_above_the_reactants_eV": {"rev-vdW-DF2": 1.52, "r²SCAN+rVV10": 1.61, "optB88-vdW": 1.44, "RPBE": 1.74, "range": "0.30 eV, 19% of their mean size (0.17 eV without RPBE)"}, "reaction_energy_eV": {"rev-vdW-DF2": 0.03, "r²SCAN+rVV10": -0.02, "optB88-vdW": -0.04, "RPBE": 0.09, "range": "0.13 eV, of values near zero (0.07 eV without RPBE)", "signs": "differ, but only by RPBE's"}, "rates": {"about": "By transition-state theory, at kT/h over the highest in free energy of the top and the two sides, with no tunnelling, diffusion or count of equivalent paths. Where two fragments meet, a constant is per site, and is to be multiplied by both coverages. The adsorbate's atoms vibrate harmonically on a rigid slab, with imaginary modes and those under 50 cm⁻¹ raised to that, which understates the entropy of what is loosely bound.", "°C": [200, 300, 400], "forward": {"rev-vdW-DF2_zero_point_change_to_the_top_eV": -0.1, "rev-vdW-DF2_prefactor_over_the_top_at_300_°C_per_s": "9.2e+12", "log10_rate_constant_per_s": {"rev-vdW-DF2": [-2.2, 0.5, 2.4], "r²SCAN+rVV10": [-3.2, -0.3, 1.7], "optB88-vdW": [-1.4, 1.2, 3.0], "RPBE": [-4.6, -1.5, 0.7], "range": [3.2, 2.7, 2.3], "range_without_RPBE": [1.8, 1.5, 1.3]}}, "backward": {"rev-vdW-DF2_zero_point_change_to_the_top_eV": -0.01, "rev-vdW-DF2_prefactor_over_the_top_at_300_°C_per_s": "2.0e+12", "log10_rate_constant_per_s": {"rev-vdW-DF2": [-3.4, -0.6, 1.3], "r²SCAN+rVV10": [-5.0, -1.9, 0.2], "optB88-vdW": [-3.3, -0.6, 1.4], "RPBE": [-5.2, -2.1, 0.1], "range": [1.9, 1.5, 1.3], "range_without_RPBE": [1.7, 1.3, 1.2]}}}, "in_rev-vdW-DF2": {"apart": {"CH3C*": "C to 2 Al and 1 Cu", "CH3*": "C to 1 Al", "C*": "C to 4 Al and 1 Cu"}, "along_the_path": {"before": {"eV_against_the_top_on_the_structures_mesh": -1.37, "parting_C1–C2_Å": 1.56, "bonded": "C to 4 Al"}, "top": {"eV_against_the_top_on_the_structures_mesh": 0.0, "parting_C1–C2_Å": 2.23, "bonded": "C to 4 Al; C to 1 Al"}, "after": {"eV_against_the_top_on_the_structures_mesh": -1.72, "parting_C1–C2_Å": 3.57, "bonded": "C to 4 Al and 1 Cu; C to 1 Al"}}, "at_the_top": {"bonds_to_the_slab_Å": {"C1–Al(s)": [2.01, 2.02, 2.09, 2.09], "C2–Al(s)": [2.15]}, "own_bonds_Å": {"C2–H3": 1.09, "C2–H4": 1.11, "C2–H5": 1.09}, "bader_charge_e": -2.56, "bader_charges_e": {"C1": -2.2, "C2": -0.46, "H3": 0.03, "H4": 0.02, "H5": 0.04}, "work_function_eV": {"clean": 4.6, "with_it": 4.38}, "largest_move_of_a_slab_atom_Å": 0.7, "wavenumbers_cm-1": "506i 132 165 213 326 451 604 629 703 1116 1351 1382 2850 3011 3080", "structure_Å": "C1 0.00 0.00 -0.08; C2 1.22 0.38 1.75; H3 1.65 -0.63 1.80; H4 1.94 1.10 2.18; H5 0.28 0.46 2.31; Al(s) 1.10 -0.48 -1.80; Al(s) -1.31 1.51 -0.27; Al(s) 1.41 1.53 -0.06; Al(s) -0.84 -1.83 0.02"}}, "notes_on_the_results": {"doubts": ["C* moves an atom of the slab by 0.9 Å, so it doesn't simply lie on the face as that was cut.", "The minimum just after the top lies 0.24 eV below the products apart, so the way back from there is that much higher."]}, "run_times": ["a search for a fragment's poses with the learned potential PET-MAD (77 atoms): 172 s on 16 vCPUs (AMD EPYC).", "a search for a step's saddles with the learned potential PET-MAD (77 atoms): 789 s on 16 vCPUs (AMD EPYC).", "rev-vdW-DF2 search for a saddle and its ends in our DFT code, with the learned potential PET-MAD choosing the steps (77 atoms): 728 s on 16 vCPUs (Intel Xeon).", "rev-vdW-DF2 relaxation of a slab in our DFT code (72 atoms): 53 s on 16 vCPUs (Intel Xeon).", "rev-vdW-DF2 single point on a slab in our DFT code, with a search for lower electronic states, 3 runs (72 to 77 atoms): 18 to 388 s each on 16 vCPUs (AMD EPYC, Intel Xeon).", "r²SCAN+rVV10 single point on a slab in our DFT code, with a search for lower electronic states, 2 runs (72 to 77 atoms): 152 to 232 s each on 16 vCPUs (Intel Xeon).", "optB88-vdW single point on a slab in our DFT code, with a search for lower electronic states, 2 runs (72 to 77 atoms): 28 to 47 s each on 16 vCPUs (AMD EPYC).", "RPBE single point on a slab in our DFT code, with a search for lower electronic states, 2 runs (72 to 77 atoms): 21 to 135 s each on 16 vCPUs (AMD EPYC, Intel Xeon).", "searches for saddles and their ends with a learned potential, and not DFT (77 atoms): 32 s on one shared H100.", "rev-vdW-DF2 force constants of an adsorbate by finite differences in our DFT code (77 atoms): 584 s on 16 vCPUs (Intel Xeon)."]}